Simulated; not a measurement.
{"formula": "GdIn3", "space_group": "Pm-3m", "property": "relaxed structure and ground state", "method": {"name": "r²SCAN", "program": "dft", "in_general": "The crystal is relaxed with density functional theory in a plane-wave PAW code, using r²SCAN, a meta-GGA functional, with spin. DFT starts from a learned potential's guess (PET-MAD or PET-OMat) where that lies near the starting structure, and from the starting structure too where the guess goes far. A few collinear magnetic orders are tried wherever a moment survives, and the relaxation keeps the starting symmetry unless such an order lowers it. All this is at 0 K, for perfectly ordered crystals, without zero-point energy, spin–orbit coupling, a Hubbard U or long-range dispersion forces."}, "values": {"volume_Å3_per_atom": 24.84, "density_g_per_cm3": 8.38, "formation_energy_eV_per_atom": -0.528, "cohesive_energy_eV_per_atom": 3.33, "band_gap_eV": 0.0, "magnetic_order": "antiferromagnetic", "net_spin_moment_μB_per_formula_unit": 0.0, "largest_atomic_spin_moment_μB": 7.22}, "structure": {"cell": {"a": 4.632}, "sites": [["Gd", "1a", 0, 0, 0], ["In", "3c", 0, 0.5, 0.5]], "relaxed_in": "r²SCAN", "starting_structure": "a calculated one from the Materials Project", "before_relaxation": {"space_group": "Pm-3m", "cell": {"a": 4.639}, "sites": [["Gd", "1a", 0, 0, 0], ["In", "3c", 0, 0.5, 0.5]]}}, "notes_on_the_results": {"notes": ["Relaxed GdIn₃: space group Pm-3m, 4 atoms in the primitive cell, 24.84 Å³ per atom, 8.38 g/cm³", "Neighbours: Gd has 12 In at 3.28 Å [cuboctahedron]. In has 4 Gd at 3.28 Å and 8 In at 3.28 Å [cuboctahedron].", "Formation energy: −0.528 eV per atom, from ferromagnetic hcp Gd (space group P6_3/mmc) and tetragonal In (space group I4/mmm).", "Magnetism: antiferromagnetic, with no net moment. Spins are opposed in 2/3 of the Gd–Gd pairs at 4.63 Å and in 2/3 at 6.55 Å. The spins form alternating (110) layers, 3.3 Å apart. The moments within atomic spheres, whose radii are about 0.4 of each atom's shortest bond and so grow with it, are Gd ±7.22 μB.", "This is the lowest state found from four collinear starts. On the structure relaxed from parallel spins, rougher runs with fewer k-points give the states these energies in meV per Gd, by the share of Gd–Gd pairs that are opposed: this order (2/3 at 4.63 Å), −27; 1/3 at 4.63 Å, −23; all at 4.63 Å, −3.5; parallel, 0. With the full k-points, and relaxed only where that promised a gain, this state lies 41 meV per Gd below parallel spins. Relaxing this order promised next to no gain, so its structure is the one to which the parallel start relaxed.", "Band gap (r²SCAN): none, so it is a metal. The density of states at the Fermi level, averaged over about 0.1 eV, is 0.46 per eV per atom."]}, "run_times": {"this_calculation": ["r²SCAN single point, 7 runs (spin-polarised): from 5 s (4 atoms, 5×5×5 k-mesh) to 21 s (8 atoms, 432 k-points) on 4 vCPUs (AMD EPYC), summing to 69 s.", "r²SCAN relaxation (4 atoms, 500 k-points, spin-polarised, 4 steps): 10 s on 4 vCPUs (AMD EPYC).", "r²SCAN relaxation (4 atoms, 2,000 k-points, spin-polarised, 4 steps): 7 s on 16 vCPUs (AMD EPYC).", "r²SCAN single point with band energies (8 atoms, 432 k-points, bands at 128 k-points, spin-polarised): 17 s on 16 vCPUs (AMD EPYC).", "Together these used 12 vCPU-minutes."]}}